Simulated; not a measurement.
{"formula": "TiIrPdCu", "space_group": "F-43m", "property": "plasma frequency and Fermi velocity", "method": {"name": "r²SCAN", "program": "The DFT code and BoltzTraP2 26.3.1", "known_error": "In our tests on 28 metals, its plasma frequencies missed the measured ones by 13% in the median and were mostly too high, most of all in the magnets Fe and FeSn, at 1.7 and 2.6 times the measured."}, "notes": ["BoltzTraP2 interpolated the bands from 120 irreducible k-points. The sums over the Fermi surface are at 300 K, without spin–orbit coupling. The plasma frequency is Drude's, unscreened. All electrons are taken to have one mean free path λ, which isn't calculated. Correlations that make electrons heavier are left out."], "values": {"plasma_frequency_eV": 3.29, "rms_fermi_velocity_1e5_m_per_s": 4.75, "resistivity_times_mean_free_path_1e-16_ohm_m2": 22.8}, "structure": {"cell": {"a": 6.067}, "sites": [["Ti", "4a", 0, 0, 0], ["Ir", "4c", 0.25, 0.25, 0.25], ["Pd", "4d", 0.75, 0.75, 0.75], ["Cu", "4b", 0.5, 0.5, 0.5]], "relaxed_in": "r²SCAN", "starting_structure": "a calculated one from the Alexandria database"}, "ground_state": {"method": "r²SCAN", "program": "dft", "energy_above_hull_meV_per_atom": 71, "magnetic_order": "none"}, "notes_on_the_results": {"notes": ["On their own k-mesh, these sums have 0.26 states per eV and atom at the Fermi level."]}, "run_times": {"this_property": ["r²SCAN single point with band energies, 3 runs (4 atoms, 9×9×9 k-mesh): from 9 s (bands at 56 k-points) to 27 s (bands at 320 k-points) on 4 vCPUs (Intel Xeon), summing to 48 s.", "BoltzTraP2, band interpolation and Boltzmann transport, 2 runs (4 atoms, 3 bands): 5 s (120 irreducible k-points) and 6 s (56 irreducible k-points) on 4 vCPUs (Intel Xeon).", "Together these used 3.9 vCPU-minutes."]}}